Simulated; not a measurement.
{"material": "Fm-3m Pd(110) on Pm-3m ThTe(110)", "family": "joints between two conductors", "design": {"substrate": "ThTe", "film": "Pd", "fit": 1}, "method": "One abrupt interface between two stoichiometric slabs in vacuum, at 0 K, with the film strained to the substrate. Indices are on the axes of each space group's standard setting. Each crystal was relaxed beforehand in r²SCAN+rVV10 in VASP. The learned potential PET-MAD ranked its faces and endings, and with D3 chose the arrangement, and but for magnetic metals and some other magnets set the film's thinning and inner displacements and each slab's far face, which DFT holds as they are. r²SCAN+rVV10 in our DFT code (PAW, 480 eV, dipole correction) relaxed up to 6 Å on each side of the interface, and the same atoms of each slab alone, for up to three pairs of endings. The values are those of the pair with the highest work of separation less the cost of its two cuts, which is the potential's less what the bare slabs gain in DFT.", "check_against_measurements": {"summary": "The works were compared with published values for 30 pairs. The 6 pairs of solid elements, whose values rest on estimated surface energies, were 0.27 J/m² off (root mean square), but the 24 of a metal on a carbide, nitride or boride, mostly measured as liquid drops and then raised by 28% (the median by which the solid metals' calculated surface energies exceed their liquids' measured surface tensions), were 1.3 J/m² too high on average, and their differences hardly beat predicting none (1.15 against 1.26 J/m²). The work functions of 41 faces, nearly all of elements, were 0.31 eV off, and 0.11 eV too low on average. Works between other compounds, and the distance, are unchecked. About a fifth of the library was added after this comparison: most of its magnets, ordered alloys and semimetals, every crystal of over 24 atoms, and those with Pr, Nd or a noble gas.", "properties": {"work of separation": {"bar": "missed, with an error in a change of 1.18 J/m², against a bar of 0.45 and 1.44 for predicting no change", "least_change_taken_as_resolved": "1.45 J/m²"}, "contact potential": {"bar": "missed, with an error in a change of 0.41 eV, against a bar of 0.30 and 0.82 for predicting no change", "least_change_taken_as_resolved": "0.45 eV"}}}, "warnings": ["Nothing tests how far the two crystals would react in time, or whether this interface could be grown. Other faces, endings or oxygen contents can give very different values."], "substrate": {"formula": "ThTe", "space_group": "Pm-3m", "lattice_lengths_A": [3.852, 3.852, 3.852], "face": "(110)", "cells_in_the_ending": 1, "outer_planes_before_relaxing": "ThTe, ThTe at 2.7 Å", "on_the_relaxed_bare_face": "each element's outermost atom lies at a depth of 0.0 Å for Te and 0.3 Å for Th", "bare_work_function_eV": 2.65}, "film": {"formula": "Pd", "space_group": "Fm-3m", "lattice_lengths_A": [3.897, 3.897, 3.897], "face": "(110)", "cells_in_the_ending": 1, "outer_planes_before_relaxing": "Pd, Pd at 1.4 Å, Pd at 2.8 Å", "note": "The lattice lengths are the unstrained crystal's, and the bare levels the strained film's.", "bare_work_function_eV": 4.92}, "fit": "2 cells of Pd(110) on 1 of ThTe(110), with [001] along [001], in 21.0 Å² and 28 atoms; the film is strained by −1.2% and −1.2% in the plane and +1.6% along its normal", "values": {"work_of_separation_J_per_m2": 4.24, "shortest_distance_across_A": 2.68, "contact_potential_eV": 2.27}, "standard_errors": {}, "definitions": {"work_of_separation_J_per_m2": "The energy to part the interface into two relaxed slabs, with the film still strained.", "shortest_distance_across_A": "The shortest distance between an atom of the substrate and one of the film.", "contact_potential_eV": "The film's work function less the substrate's, on the bare faces that join."}, "search": ["the learned potential PET-MAD, with D3's dispersion, relaxed 32 placings, and has a work of separation of 4.34 J/m² for this one", "ThTe ends, before relaxing and in one cell of its face, in ThTe, ThTe at 2.7 Å"], "other_endings": [], "bonding": "shortest distance across 2.68 Å (Pd–Te, the film's atom first); contacts within 1.17 times their covalent radii and 0.7 Å of both atoms' shortest: Pd–Te 9.5 per nm² at 2.68 Å, Pd–Th 23.8 per nm² at 2.85–2.97 Å", "structure": {"cell_A": [[3.852, 0.0, 0.0], [0.0, 5.448, 0.0], [0.0, 0.0, 38.4]], "symbols": "Th Te Th Te Th Te Th Te Th Te Pd Pd Pd Pd Pd Pd Pd Pd Pd Pd Pd Pd Pd Pd Pd Pd Pd Pd", "substrate_atoms": 10, "positions_from_the_learned_potential_A": [[3.84, 0.01, 7.44], [1.92, 2.73, 7.11], [3.85, 2.73, 9.92], [1.92, 0.0, 9.98], [0.0, 0.0, 12.66], [1.93, 2.72, 12.66], [0.0, 2.72, 15.29], [1.93, 5.44, 15.38], [0.01, 5.45, 18.61], [1.94, 2.73, 17.85], [1.94, 4.09, 31.29], [0.01, 0.01, 29.99], [1.93, 4.1, 28.57], [0.01, 0.01, 27.17], [1.93, 4.09, 25.8], [0.01, 0.01, 24.41], [1.93, 4.1, 23.01], [0.01, 0.01, 21.59], [1.94, 4.1, 20.2], [1.94, 1.37, 31.29], [0.01, 2.73, 29.99], [1.93, 1.37, 28.57], [0.01, 2.73, 27.17], [1.93, 1.37, 25.8], [0.01, 2.73, 24.41], [1.93, 1.37, 23.01], [0.01, 2.73, 21.63], [1.94, 1.37, 20.19]], "relaxed_positions_A": [[3.84, 0.01, 7.44], [1.92, 2.73, 7.11], [3.85, 2.73, 9.92], [1.92, 0.0, 9.98], [0.0, 0.0, 12.66], [1.93, 2.72, 12.66], [0.0, 2.72, 15.38], [1.93, 5.45, 15.34], [0.01, 5.45, 18.61], [1.93, 2.73, 17.9], [1.94, 4.09, 31.32], [0.01, 0.01, 30.02], [1.93, 4.09, 28.59], [0.01, 0.01, 27.2], [1.93, 4.09, 25.83], [0.01, 0.01, 24.43], [1.93, 4.1, 23.03], [0.01, 0.01, 21.59], [1.93, 4.08, 20.21], [1.94, 1.37, 31.32], [0.01, 2.73, 30.02], [1.93, 1.37, 28.59], [0.01, 2.73, 27.2], [1.93, 1.37, 25.83], [0.01, 2.73, 24.44], [1.93, 1.36, 23.03], [0.01, 2.73, 21.68], [1.93, 1.38, 20.21]], "largest_force_eV_per_A": 0.055}, "run_times": ["structure search with the learned potential PET-MAD and D3 (28 atoms): 89 s on 16 vCPUs (AMD EPYC).", "r²SCAN+rVV10 relaxation of a slab in our DFT code, 3 runs (10 to 28 atoms): 19 to 45 s each on 16 vCPUs (AMD EPYC).", "r²SCAN+rVV10 single point of a slab in our DFT code, 3 runs (10 to 28 atoms): 12 to 37 s each on 16 vCPUs (AMD EPYC)."]}